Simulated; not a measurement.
{"formula": "GdFe3(BO3)4", "space_group": "R32", "property": "the band gap in LAK, TASK, mTASK or HLE17, semilocal stand-ins for a hybrid", "method": {"name": "a meta-GGA made for gaps, starting from the crystal as relaxed in r²SCAN+U (U = 2.5 eV on Fe)", "program": "VASP 6.6.1", "settings": {"functional": "mTASK"}, "in_general": "Each meta-GGA is self-consistent on the ground state's structure and magnetic order, without spin–orbit coupling. Against measured gaps, our mean signed errors for s–p semiconductors and for insulators over 4.5 eV were: TASK +0.1 and −0.5 eV, mTASK +0.4 and +0.5, LAK −0.2 and −2.4, HLE17 −0.3 and −1.7, and r²SCAN −0.6 and −2.5. All were low for oxides with empty d shells, and TASK averaged −0.7 in oxides and fluorides. VASP gives the levels, and our own scripts find the band edges. Any check in GPAW calls Libxc through a wrapper of our own for LAK and HLE17, and makes some of its PAW files afresh."}, "structure": {"cell": {"a": 9.578, "c": 7.6}, "sites": [["Gd", "3a", 0, 0, 0], ["Fe", "9d", 0.5488, 0, 0], ["B", "3b", 0, 0, 0.5], ["B", "9e", 0.4489, 0, 0.5], ["O", "9e", 0.5923, 0, 0.5], ["O", "9e", 0.8562, 0, 0.5], ["O", "18f", 0.0237, 0.2112, 0.1826]], "relaxed_in": "r²SCAN+U (U = 2.5 eV on Fe)", "starting_structure": "a measured one from the Crystallography Open Database"}, "values": {"band_gap_in_mTASK_in_eV": null, "excess_of_the_least_direct_gap_over_the_band_gap_in_mTASK_in_eV": null}, "notes_on_the_results": {"notes": ["Band gap in mTASK, by VASP, on the structure and in the magnetic order that r²SCAN+U gave: not settled, since the electrons did not reach self-consistency."]}, "run_times": {"this_calculation": ["VASP, mTASK ground state and band-edge search, including its r²SCAN start, with its SCF unconverged (40 atoms, 3×3×3 k-mesh, spin-polarised): 72 min on 16 vCPUs (Intel Xeon)."]}}